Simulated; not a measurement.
{"property": "hyperfine couplings of a paramagnetic defect, as ESR and ENDOR would see them", "host": "bixbyite In₂O₃", "formula": "In2O3", "defect": "Mg on a site of In next to Mo on a site of In", "symbol": "Mg_In–Mo_In", "charge": 1, "spin_S": "1/2", "lies_on": "site 1 of In's 2 kinds (6 O at a mean 2.18 Å in the crystal) and site 2 of In's 2 kinds (6 O at a mean 2.19 Å in the crystal)", "method": "Every coupling is calculated by DFT, and not measured, in the plane-wave PAW program VASP 6.6.1 (a patched build), with the tensors as in Szász, Hornos, Marsman and Gali (Phys. Rev. B 88, 075202). Each is under its method's name: the screened hybrid HSE06; DD-PBE0, an unscreened hybrid with a share of 1/ε∞ = 0.232 of exact exchange (with ε∞ from r²SCAN in our DFT code); the meta-GGA r²SCAN; or the GGA PBEsol. With less exact exchange a trapped carrier tends to spread further. The cell has 160 sites, on r²SCAN's lattice from our DFT code, with one mean-value k-point, a cutoff of 405 eV and the PAW files In_d, Mg_pv, Mo_sv_GW and O. The starting structure and the spin came from an earlier search over sites, shapes and spins, in r²SCAN and HSE06 in our DFT code. HSE06 relaxed it at that spin, aiming at forces under 0.05 eV/Å. Each method was then made self-consistent at that one structure and spin, from HSE06's orbitals. To show the one k-point's error, which is probably smaller in the hybrids, PBEsol was also run on a 2×2×2 Monkhorst–Pack mesh. The contact term includes VASP's perturbative term for the core's polarisation at Mo and O, which VASP finds with a GGA's potential in every method. It leaves out the frozen core's polarisation at In and Mg. The calculation is scalar-relativistic, with no spin–orbit coupling, and so has no g shift and no orbital term. It has no vibrations either. Nuclear spins, moments and abundances are from EasySpin's table, after Stone (IAEA INDC(NDS)-0658 and 0650).", "lab_check": "For transition-metal guests' own nuclei, the method missed its check against 28 measured couplings: HSE06's median error in a coupling's size was 39%, with 8 within 30%. DD-PBE0's was 39%, r²SCAN's 51% and PBEsol's 48%. Even the 16 d³ and d⁵ ions of V to Fe, which have little orbital moment, were all too small in size in HSE06, by 30 to 57%. The 5 d⁷ and d⁸ ions of Co, Ni and Cu, whose orbital term is left out, were all too large, by 15 to 216%. For nuclei other than transition-metal guests' own, the method passed its check against 73 measured couplings of 45 centres: HSE06's median error in a coupling's size was 7%, with 65 within 30%. DD-PBE0's was 7%, r²SCAN's 10% and PBEsol's 19%. HSE06's median error in 16 measured quadrupole couplings' sizes was 8%, and 58 of 71 centres had the point group of their source's model. Signs weren't checked, and many of the measured values were read from abstracts or from others' tables. Another 8 measured centres have no finished calculation.", "known_error": "In tests in HSE06 on a few centres, the largest coupling of the atom with the most spin changed by up to 7% in a cell twice as large (5 centres, in SiC, AlN, Si₃N₄ and HfO₂), by up to 3% with a higher cutoff and finer grids (9 centres), and by under 1% when relaxed further (10). In the first two of those tests, weaker couplings changed by up to 11% and 6%. All of those were at the Γ point. For five more centres in smaller cells of InGaZnO₄, In₂O₃ and ZnO, three of them at a mean-value point, the higher cutoff and finer grids changed none by over 4%. In narrower gaps the spin reaches further, and the errors are larger: for Se⁺ in Si, in PBEsol, 512 sites on a mesh changed the nearest Si's coupling by about 20%, and a weaker one by over a factor of two. Each PAW file was tested on a few small radicals or free ions, against all-electron X2C in PySCF in the same functional, with the coupling's operator by our own code. Each isotope below has VASP's error in a for the worst test with s-like spin, and for the worst with pure p or d spin, whose a comes from polarisation alone, where there was such a test. Those errors are percentages of the all-electron HSE06 value, and a positive one lies on the side away from zero. With p or d spin, much of r²SCAN's and PBEsol's difference from HSE06 in a is this error in the core's treatment, so b and the atoms' spins compare the functionals more fairly. The field gradients weren't tested in that way. Quadrupole couplings of B, Zn, Ga, Ge and In may be somewhat off. Searching 61 defects again, with three times the random moves, found a lower state at 7 of their 183 stable charges (4%).", "definitions": "Couplings are for H = S·A·I, with the state's whole spin S, and include the sign of the isotope's magnetic moment. The isotropic part a is the contact term. The axial part b is half of the dipolar principal value of largest size, so an axial tensor has a + 2b along its axis and a − b across it. At g = 2, 28.0 MHz splits a line by 1 mT. Vzz is the electric field gradient's principal value of largest size, and η is |Vxx − Vyy|/|Vzz|. In the methods other than HSE06, b and Vzz are from the principal values whose axes lie nearest to HSE06's. An atom's spin is the net spin, in electrons, of all the space that is nearer to it than to any other atom, so a vacancy's is shared among its neighbours. The parts by angular momentum are those within its PAW sphere, which misses much of a diffuse orbital and can take in some of a neighbour's. Places are in Å from the defect's middle. They and the axes are in the Cartesian frame of the primitive cell below. A small v is a vacancy.", "notes": ["In PBEsol on the mesh a level is partly filled, or a filled one lies above an empty one, so there the state isn't a gapped ground state at this spin.", "Spin lies in the d shell of Mo. Except in high-spin d⁵ and octahedral d³, the missing orbital term can change its couplings by up to a factor of three, or even their sign."], "structure_in_HSE06": {"in_words": "One Mo lies on a 6-fold site of In, with 6 O at 1.81 to 2.20 Å. One Mg lies on a 6-fold site of In, with 6 O at 2.04 to 2.60 Å. Those two atoms are 3.45 Å apart.", "atoms_as_element_x_y_z_spin": ["Mo 1.16 0.05 -1.27 0.82", "Mg -1.16 -0.05 1.27 0.00", "O 0.68 1.26 -0.02 -0.01", "O 0.56 -1.12 -2.69 0.00", "O 2.56 -0.86 -0.28 0.05", "O 2.55 0.93 -2.36 0.04", "O -2.49 -1.31 2.20 0.00", "O -2.31 1.00 -0.16 0.00", "O 0.26 -0.90 2.61 0.00", "O -0.07 -1.27 -0.16 0.03", "O -1.99 1.44 2.56 0.00", "O -0.09 1.42 -2.46 0.02"]}, "spin_on_all_atoms_by_element": {"HSE06": {"In": 0.03, "Mg": 0.0, "Mo": 0.82, "O": 0.15}, "DD-PBE0": {"In": 0.03, "Mg": 0.0, "Mo": 0.81, "O": 0.15}, "r²SCAN": {"In": 0.04, "Mg": 0.0, "Mo": 0.8, "O": 0.16}, "PBEsol": {"In": 0.09, "Mg": 0.0, "Mo": 0.65, "O": 0.26}, "PBEsol on the mesh": {"In": 0.14, "Mg": 0.0, "Mo": 0.57, "O": 0.29}}, "isotopes": {"⁹⁵Mo": {"I": "5/2", "γ/2π_MHz/T": -2.788, "Q_barn": -0.022, "natural_abundance_percent": 15.92, "tests_on_radicals": {"with pure d spin": {"all_electron_a_in_HSE06_MHz": 182, "VASP's_error_percent": {"HSE06": -7, "r²SCAN": -14, "PBEsol": -7}}}}, "²⁵Mg": {"I": "5/2", "γ/2π_MHz/T": -2.608, "Q_barn": 0.199, "natural_abundance_percent": 10.0, "tests_on_radicals": {"with s-like spin": {"all_electron_a_in_HSE06_MHz": -177, "VASP's_error_percent": {"HSE06": 0, "r²SCAN": -6, "PBEsol": 0}}, "VASP's_error_in_b_in_HSE06_percent": 1}}, "¹¹⁵In": {"I": "9/2", "γ/2π_MHz/T": 9.386, "Q_barn": 0.77, "natural_abundance_percent": 95.71, "tests_on_radicals": {"with s-like spin": {"all_electron_a_in_HSE06_MHz": 3007, "VASP's_error_percent": {"HSE06": -3, "r²SCAN": 0, "PBEsol": 1}}, "with pure p spin": {"all_electron_a_in_HSE06_MHz": -489, "VASP's_error_percent": {"HSE06": -3, "r²SCAN": 2, "PBEsol": -2}}, "VASP's_error_in_b_in_HSE06_percent": 0}}, "¹⁷O": {"I": "5/2", "γ/2π_MHz/T": -5.774, "Q_barn": -0.0256, "natural_abundance_percent": 0.038, "tests_on_radicals": {"with s-like spin": {"all_electron_a_in_HSE06_MHz": -275, "VASP's_error_percent": {"HSE06": 3, "r²SCAN": 15, "PBEsol": 6}}, "with pure p spin": {"all_electron_a_in_HSE06_MHz": -58.8, "VASP's_error_percent": {"HSE06": 5, "r²SCAN": 69, "PBEsol": 19}}, "VASP's_error_in_b_in_HSE06_percent": 2}}}, "about_the_shells": "No symmetry was imposed on the runs. The approximate point group has those of the crystal's operations that keep the nearby atoms within 0.07 Å (0.2 Å in a flexible network, if its bonds match), and the main spins and their couplings within 15%, in HSE06 or on a mesh if one was run. Spins and tensors are averaged over it, since the supercell and its k-point often have less symmetry than the defect. Where they split like nuclei by more than that, the group found is too low. A shell is the nuclei of one element that lie about as far from the defect's middle and whose principal values match within about 5% of the largest, by symmetry or by chance. Its values are their mean, and its place, neighbours and axis are those of one of them. Only the defect's own atoms, those with the most spin and the most strongly coupled are given, and none that lies nearly as close to the defect's image in the next cell. The values are for one frozen structure, whose spin can be gathered on fewer atoms than ESR finds. A real centre that hops or tunnels between like distortions shows their average, and one on another of the host's sites may differ.", "approximate_point_group": "C1", "shells": [{"nucleus": "⁹⁵Mo", "count": 1, "role": "the defect's own and the one with the most spin in HSE06", "place_Å": "1.16 0.05 -1.27", "neighbours": "6 O at 1.81 to 2.20 Å", "spin_on_each_atom": {"HSE06": 0.819, "DD-PBE0": 0.815, "r²SCAN": 0.801, "PBEsol": 0.652, "PBEsol on the mesh": 0.567}, "spin_in_its_sphere_in_HSE06": {"s": 0.004, "d": 0.758, "f": 0.001}, "isotropic_a_MHz": {"HSE06": 89.9, "DD-PBE0": 91.8, "r²SCAN": 81.0, "PBEsol": 47.3, "PBEsol on the mesh": 39.1}, "core's_part_of_a_in_HSE06_MHz": 19.1, "axial_b_MHz": {"HSE06": 34.9, "DD-PBE0": 34.8, "r²SCAN": 31.8, "PBEsol": 28.2, "PBEsol on the mesh": 24.2}, "principal_values_in_HSE06_MHz": [160, 67.7, 42.1], "axis_of_b_in_HSE06": "-0.04 0.73 0.68", "quadrupole_coupling_eQVzz/h_MHz": {"HSE06": -4.43, "DD-PBE0": -4.4, "r²SCAN": -4.08, "PBEsol": -3.36, "PBEsol on the mesh": -2.92}, "η_in_HSE06": 0.36}, {"nucleus": "²⁵Mg", "count": 1, "role": "the defect's own", "place_Å": "-1.16 -0.05 1.27", "from_the_nearest_atom_with_the_most_spin_Å": 3.45, "neighbours": "5 O at 2.04 to 2.18 Å", "spin_on_each_atom": {"HSE06": 0.001, "DD-PBE0": 0.001, "r²SCAN": 0.001, "PBEsol": 0.001, "PBEsol on the mesh": 0.001}, "isotropic_a_MHz": {"HSE06": -0.47, "DD-PBE0": -0.48, "r²SCAN": -0.52, "PBEsol": -0.2, "PBEsol on the mesh": -0.97}, "axial_b_MHz": {"HSE06": -0.12, "DD-PBE0": -0.12, "r²SCAN": -0.11, "PBEsol": -0.1, "PBEsol on the mesh": -0.08}, "principal_values_in_HSE06_MHz": [-0.7, -0.36, -0.35], "axis_of_b_in_HSE06": "-0.59 0.09 0.80", "quadrupole_coupling_eQVzz/h_MHz": {"HSE06": 8.28, "DD-PBE0": 8.24, "r²SCAN": 7.8, "PBEsol": 7.71, "PBEsol on the mesh": 7.69}, "η_in_HSE06": 0.55}, {"nucleus": "¹¹⁵In", "count": 1, "place_Å": "1.42 -2.13 1.24", "from_the_nearest_atom_with_the_most_spin_Å": 3.34, "neighbours": "6 O at 2.12 to 2.29 Å", "spin_on_each_atom": {"HSE06": 0.011, "DD-PBE0": 0.012, "r²SCAN": 0.014, "PBEsol": 0.02, "PBEsol on the mesh": 0.016}, "spin_in_its_sphere_in_HSE06": {"s": 0.009, "p": 0.005, "d": 0.001}, "isotropic_a_MHz": {"HSE06": 236, "DD-PBE0": 241, "r²SCAN": 319, "PBEsol": 502, "PBEsol on the mesh": 377}, "axial_b_MHz": {"HSE06": 5.67, "DD-PBE0": 5.75, "r²SCAN": 5.78, "PBEsol": 5.76, "PBEsol on the mesh": 5.16}, "principal_values_in_HSE06_MHz": [247, 231, 230], "axis_of_b_in_HSE06": "-0.03 -0.51 0.86", "quadrupole_coupling_eQVzz/h_MHz": {"HSE06": -115, "DD-PBE0": -115, "r²SCAN": -109, "PBEsol": -114, "PBEsol on the mesh": -116}, "η_in_HSE06": 0.95}, {"nucleus": "¹¹⁵In", "count": 1, "place_Å": "1.46 2.24 -3.86", "from_the_nearest_atom_with_the_most_spin_Å": 3.4, "neighbours": "6 O at 2.12 to 2.27 Å", "spin_on_each_atom": {"HSE06": 0.009, "DD-PBE0": 0.01, "r²SCAN": 0.011, "PBEsol": 0.013, "PBEsol on the mesh": 0.014}, "spin_in_its_sphere_in_HSE06": {"s": 0.007, "p": 0.004, "d": 0.001}, "isotropic_a_MHz": {"HSE06": 198, "DD-PBE0": 202, "r²SCAN": 266, "PBEsol": 285, "PBEsol on the mesh": 335}, "axial_b_MHz": {"HSE06": 4.83, "DD-PBE0": 4.9, "r²SCAN": 4.96, "PBEsol": 5.7, "PBEsol on the mesh": 4.4}, "principal_values_in_HSE06_MHz": [207, 193, 193], "axis_of_b_in_HSE06": "0.08 -0.60 0.80", "quadrupole_coupling_eQVzz/h_MHz": {"HSE06": 123, "DD-PBE0": 123, "r²SCAN": 118, "PBEsol": 121, "PBEsol on the mesh": 123}, "η_in_HSE06": 0.73}, {"nucleus": "¹¹⁵In", "count": 1, "caution": "Some of these results are doubtful; see the notes after them.", "place_Å": "-1.08 -2.47 -1.59", "from_the_nearest_atom_with_the_most_spin_Å": 3.39, "neighbours": "6 O at 2.10 to 2.39 Å", "spin_on_each_atom": {"HSE06": 0.002, "DD-PBE0": 0.002, "r²SCAN": 0.003, "PBEsol": 0.002, "PBEsol on the mesh": 0.004}, "spin_in_its_sphere_in_HSE06": {"s": 0.002, "p": 0.001}, "isotropic_a_MHz": {"HSE06": 57.7, "DD-PBE0": 58.4, "r²SCAN": 71.6, "PBEsol": 44.0, "PBEsol on the mesh": 89.1}, "axial_b_MHz": {"HSE06": 0.89, "DD-PBE0": 0.89, "r²SCAN": 0.81, "PBEsol": 0.92, "PBEsol on the mesh": 0.65}, "principal_values_in_HSE06_MHz": [59.5, 56.8, 56.8], "axis_of_b_in_HSE06": "0.46 0.86 0.23", "quadrupole_coupling_eQVzz/h_MHz": {"HSE06": -102, "DD-PBE0": -102, "r²SCAN": -97.3, "PBEsol": -97.9, "PBEsol on the mesh": -95.3}, "η_in_HSE06": 0.72, "notes_on_the_results": {"caution": ["Between the one k-point and the mesh, PBEsol differs by over a third in this shell's largest hyperfine coupling, so every method is rough there."]}}, {"nucleus": "¹¹⁵In", "count": 1, "place_Å": "-1.12 2.57 -0.99", "from_the_nearest_atom_with_the_most_spin_Å": 3.41, "neighbours": "6 O at 2.11 to 2.43 Å", "spin_on_each_atom": {"HSE06": 0.002, "DD-PBE0": 0.002, "r²SCAN": 0.002, "PBEsol": 0.003, "PBEsol on the mesh": 0.003}, "spin_in_its_sphere_in_HSE06": {"s": 0.001}, "isotropic_a_MHz": {"HSE06": 36.2, "DD-PBE0": 36.6, "r²SCAN": 47.0, "PBEsol": 63.9, "PBEsol on the mesh": 75.3}, "axial_b_MHz": {"HSE06": 0.58, "DD-PBE0": 0.58, "r²SCAN": 0.53, "PBEsol": 0.38, "PBEsol on the mesh": 0.4}, "principal_values_in_HSE06_MHz": [37.4, 35.7, 35.6], "axis_of_b_in_HSE06": "-0.58 0.78 0.24", "quadrupole_coupling_eQVzz/h_MHz": {"HSE06": 122, "DD-PBE0": 121, "r²SCAN": 116, "PBEsol": 118, "PBEsol on the mesh": 117}, "η_in_HSE06": 0.43}, {"nucleus": "¹⁷O", "count": 1, "place_Å": "2.56 -0.86 -0.28", "from_the_nearest_atom_with_the_most_spin_Å": 1.94, "neighbours": "1 Mo at 1.94 Å and 3 In at 2.29 to 2.32 Å", "spin_on_each_atom": {"HSE06": 0.047, "DD-PBE0": 0.047, "r²SCAN": 0.049, "PBEsol": 0.042, "PBEsol on the mesh": 0.04}, "spin_in_its_sphere_in_HSE06": {"p": 0.02}, "isotropic_a_MHz": {"HSE06": -3.64, "DD-PBE0": -3.66, "r²SCAN": -8.61, "PBEsol": -8.27, "PBEsol on the mesh": -8.08}, "core's_part_of_a_in_HSE06_MHz": 3.67, "axial_b_MHz": {"HSE06": -7.37, "DD-PBE0": -7.34, "r²SCAN": -6.98, "PBEsol": -5.55, "PBEsol on the mesh": -5.4}, "principal_values_in_HSE06_MHz": [-18.4, 4.66, 2.81], "axis_of_b_in_HSE06": "0.55 0.64 -0.54", "quadrupole_coupling_eQVzz/h_MHz": {"HSE06": 2.77, "DD-PBE0": 2.75, "r²SCAN": 2.66, "PBEsol": 2.2, "PBEsol on the mesh": 2.15}, "η_in_HSE06": 0.09}, {"nucleus": "¹⁷O", "count": 1, "place_Å": "2.55 0.93 -2.36", "from_the_nearest_atom_with_the_most_spin_Å": 1.97, "neighbours": "1 Mo at 1.97 Å and 3 In at 2.27 to 2.36 Å", "spin_on_each_atom": {"HSE06": 0.043, "DD-PBE0": 0.043, "r²SCAN": 0.044, "PBEsol": 0.045, "PBEsol on the mesh": 0.036}, "spin_in_its_sphere_in_HSE06": {"p": 0.017}, "isotropic_a_MHz": {"HSE06": -3.03, "DD-PBE0": -3.06, "r²SCAN": -7.61, "PBEsol": -5.14, "PBEsol on the mesh": -7.48}, "core's_part_of_a_in_HSE06_MHz": 3.17, "axial_b_MHz": {"HSE06": -6.71, "DD-PBE0": -6.68, "r²SCAN": -6.41, "PBEsol": -6.3, "PBEsol on the mesh": -4.94}, "principal_values_in_HSE06_MHz": [-16.4, 4.8, 2.56], "axis_of_b_in_HSE06": "0.58 -0.49 0.65", "quadrupole_coupling_eQVzz/h_MHz": {"HSE06": 2.32, "DD-PBE0": 2.3, "r²SCAN": 2.23, "PBEsol": 1.95, "PBEsol on the mesh": 1.8}, "η_in_HSE06": 0.17}], "agreement_between_methods": {"about": "Each is against HSE06. The overlap is 1 − Σ|s − s′|/Σ(|s| + |s′|) over all atoms, and is 1 where their spins are the same. The counts and the mean are over the shells above that have a principal value of 5 MHz or more in HSE06, and the mean is of the changes' sizes, in the principal value whose axis lies nearest to that of HSE06's largest. DD-PBE0 has nearly HSE06's share of exact exchange in this host, so their agreement is little test.", "DD-PBE0": {"overlap_of_the_atoms'_spins": 1.0, "shells_with_the_same_sign_of_a": "7 of 7", "same_strongest_shell": true, "mean_change_in_the_largest_principal_value_percent": 1}, "r²SCAN": {"overlap_of_the_atoms'_spins": 0.98, "shells_with_the_same_sign_of_a": "7 of 7", "same_strongest_shell": true, "mean_change_in_the_largest_principal_value_percent": 25}, "PBEsol": {"overlap_of_the_atoms'_spins": 0.83, "shells_with_the_same_sign_of_a": "7 of 7", "same_strongest_shell": true, "mean_change_in_the_largest_principal_value_percent": 42}}, "host_crystal": {"space_group": "Ia-3", "primitive_cell_Å": ["5.0785 5.0785 5.0785", "5.0785 -5.0785 -5.0785", "-5.0785 5.0785 -5.0785"], "supercell_matrix": [[-1, 1, 0], [-1, -1, -2], [-1, -2, -1]], "nearest_image_Å": 14.4}, "run_times": ["a rough start in PBEsol or PBEsol+U, an HSE06 relaxation, and the couplings in HSE06 and then in the three other methods, and in PBEsol on a mesh, in VASP (160 atoms): 20,992 s on 32 vCPUs (AMD EPYC)."]}